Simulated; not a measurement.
{"formula": "Sr5Cu2Zn", "space_group": "I4/mcm", "property": "magnetic moments under pressure", "method": {"name": "r²SCAN, from cells of slightly less and more volume with the shape and atoms relaxed, at 0 K", "program": "dft", "known_error": "In our tests of r²SCAN on three strongly magnetic metals, the net moment's fall with pressure was within 12% of the measured one in two of them, but three times too small in YFe₂, and in 29 crystals whose d ln m/d ln V was 1 or more, another meta-GGA found no magnetic order in half, and typically differed by a factor of two in the rest."}, "caution": "The crystal's structure or ground state is in some doubt; see the notes after the results.", "structure": {"cell": {"a": 8.298, "c": 15.78}, "sites": [["Sr", "4c", 0, 0, 0], ["Sr", "16l", 0.1723, 0.6723, 0.1414], ["Cu", "8h", 0.3956, 0.8956, 0], ["Zn", "4a", 0, 0, 0.25]], "relaxed_in": "r²SCAN", "starting_structure": "a guess, made by putting other elements into a known structure and scaling its cell"}, "values": {"log_moment_slope_with_log_volume": -0.95, "hydrostatic_bulk_modulus_GPa": 23.0}, "ground_state": {"method": "r²SCAN", "program": "dft", "energy_above_hull_meV_per_atom": 39, "magnetic_order": "ferromagnetic", "kind_of_order_is_decided_in_this_method": false}, "notes_on_the_results": {"notes": ["With 2% less and more volume (steps of 0.02 in ln V), and the shape and atoms relaxed, in the same magnetic order, the pressure changes by +0.48 and −0.44 GPa, which is a bulk modulus of 23.0 GPa. Each 1% of volume changes a by 0.32% and c by 0.36%.", "The integral of the spin density's size, which is 0.13 μB per atom, changes by +1.85% when squeezed and by −1.93% when stretched, so d ln m/d ln V is −0.95. The net moment changes by +0.002 and −0.006 μB per formula unit.", "The remaining notes are on the crystal's structure and ground state.", "The magnetic order is undecided, since a rougher run with opposed spins, which are slight within the atomic spheres, ended near or below parallel spins and wasn't followed up. DFT often gives a metal weak moments that the real one lacks, so this one's may not be real."]}, "run_times": {"this_property": ["r²SCAN relaxation in a fixed cell, 5 runs (16 atoms, 200 k-points, spin-polarised): from 78 s (2 steps) to 3.1 min (3 steps) on 16 vCPUs (Intel Xeon), summing to 10 min."]}}